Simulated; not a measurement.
{"formula": "Na3Pu3TaS8", "space_group": "R-3m", "property": "relaxed structure and formation energy", "method": {"name": "r²SCAN", "program": "dft", "known_error": "On compounds of Pa to Cm in our tests, with or without rVV10, it missed over 50 measured formation enthalpies by 0.07 to 0.08 eV per atom and 147 volumes by 2.2% on average."}, "notes": ["A learned potential took the relaxation's first steps, and DFT finished it. No distortion of lower symmetry was looked for, except any that an order of spins or orbitals brings, so the crystal may be unstable against one.", "The values with spin–orbit coupling rest on a further run, with no atom moved and the spins started along c. All the others leave it out. With Pa to Cm we haven't tested the coupling's effect on the formation energy against measurement, and it can differ much between functionals and between programs.", "The hull is built from a list of measured and predicted phases of these elements, in the same method. Most of those were relaxed by a learned potential and then loosely by DFT, which in a few left the potential's cell as it was.", "In our tests the cohesive energies of 22 transition metals missed by 0.4 eV per atom on average, and a compound carries its elements' errors in proportion.", "In our tests the cohesive energies of Th to Cm missed by up to 1 eV per atom.", "The density takes Pu's mass number as 244.", "The states at the Fermi level are averaged over about 0.1 eV.", "A label such as S1 counts that element's sites, in the structure's order.", "Our list of phases has no other structure of this formula, so none was compared.", "A partly filled 5f shell has several states in r²SCAN, and a calculation can end in one that is up to 0.1 eV per atom above the lowest, with another gap and another ranking of the magnetic orders.", "The moments on plutonium are the spins alone, without the orbital moment, which opposes the spin and is usually as large or larger. The real moments on plutonium, and their order, may be quite different, or they may vanish. With five 5f electrons plutonium's real moment is about 1 μB at most, and with six it is zero, so a larger spin here doesn't mean a larger real moment.", "Plutonium has no stable isotope, so this crystal is radioactive.", "r²SCAN puts the filled 5f levels of plutonium too high and the empty ones too low, which can close a gap, and then makes its magnetic order unreliable.", "r²SCAN can give a metal moments that are too large, or that the real one lacks, and can choose the wrong order."], "caution": "Some of these results are doubtful; see the notes after them.", "values": {"formation_energy_eV_per_atom": -1.749, "energy_above_hull_meV_per_atom": 53, "cohesive_energy_eV_per_atom": 4.72, "band_gap_eV": 0.0, "states_at_fermi_level_per_eV_per_atom": 0.48, "unenhanced_sommerfeld_coefficient_mJ_per_K2_per_mol_of_atoms": 1.14, "density_g_per_cm3": 5.65, "volume_Å3_per_atom": 24.27, "magnetic_order": "ferromagnetic", "kind_of_order_is_decided_in_this_method": false, "net_moment_μB_per_formula_unit": 16.0, "formation_energy_with_spin_orbit_eV_per_atom": -1.729, "band_gap_with_spin_orbit_eV": 0.0, "states_at_fermi_level_with_spin_orbit_per_eV_per_atom": 0.3, "dimensions_of_bonding": 3, "is_polar": false, "nearest_neighbours_Å": {"Ta–S": 2.5, "Pu–S": 2.79, "Na–S": 2.88}, "neighbours": {"Na": "6 S (2 at 2.88 and 4 at 2.90 Å) [NaS₆ octahedron, angles 76 to 104°]", "Pu": "6 S (2 at 2.79 and 4 at 2.81 Å) [PuS₆ octahedron, angles 77 to 103°]", "Ta": "6 S at 2.50 Å [TaS₆ octahedron]", "S1": "3 Pu at 2.79 Å and 3 Na at 2.88 Å", "S2": "1 Ta at 2.50 Å, 2 Pu at 2.81 Å and 2 Na at 2.90 Å"}, "shortest_distances_of_other_pairs_Å": {"Na–Na": 3.98, "Pu–Pu": 3.98, "Pu–Ta": 3.98}, "lowest_mixture_of_other_formulas": [{"formula": "NaPuS2", "space_group": "R-3m", "share_of_atoms": 0.356, "formation_energy_eV_per_atom": -1.938, "structure_is_by_analogy": true}, {"formula": "NaPu5S8", "space_group": "I-4", "share_of_atoms": 0.311, "formation_energy_eV_per_atom": -2.113, "structure_is_by_analogy": true}, {"formula": "Na3TaS4", "space_group": "Fdd2", "share_of_atoms": 0.178, "formation_energy_eV_per_atom": -1.355, "structure_is_from": "the Materials Project"}, {"formula": "NaTa2S4", "space_group": "Pmm2", "share_of_atoms": 0.156, "formation_energy_eV_per_atom": -1.375, "structure_is_from": "our own calculations"}], "energy_above_that_mixture_meV_per_atom": 53}, "structure": {"cell": {"a": 7.953, "c": 19.938}, "sites": [["Na", "9d", 0.5, 0, 0.5], ["Pu", "9e", 0.5, 0, 0], ["Ta", "3a", 0, 0, 0], ["S", "6c", 0, 0, 0.2542], ["S", "18h", 0.1498, 0.8502, 0.0712]], "relaxed_in": "r²SCAN", "before_relaxation": {"source": "a calculated one from the Alexandria database", "space_group": "R-3m", "cell": {"a": 7.841, "c": 20.259}, "sites": [["Na", "9d", 0.5, 0, 0.5], ["Pu", "9e", 0.5, 0, 0], ["Ta", "3a", 0, 0, 0], ["S", "6c", 0, 0, 0.2565], ["S", "18h", 0.1524, 0.8476, 0.0709]]}}, "notes_on_the_results": {"notes": ["Through its 6 S, Na shares edges with 4 Na, 4 Pu and 2 Ta, and corners with 6 Pu. Through its 6 S, Pu shares edges with 4 Na, 4 Pu and 2 Ta, and corners with 6 Na. Through its 6 S, Ta shares edges with 6 Na and 6 Pu.", "The formation energy is relative to bcc Na, distorted δ-Pu (not its usual form, antiferromagnetic in r²SCAN, unlike the real metal), bcc Ta and orthorhombic S₈.", "The magnetic order is undecided, since the lowest states are too close to rank with confidence.", "The Ta ions lie on a symmetry axis and, by a rough count from the net moment, may have their d level partly filled. Uniform strains that split it led to no clearly lower state, but no run started from a Jahn–Teller distortion that alternates from ion to ion. So r²SCAN could have missed a gap that needs such a distortion, or an order of the orbitals or charges."]}, "run_times": {"relaxation_and_ground_state": ["The learned potential PET-OMat, first guess at the structure, which DFT may not use (15 atoms): 9 s on 4 vCPUs (Intel Xeon).", "r²SCAN single point, 2 runs (15 atoms, spin-polarised): 36 s (3×3×3 k-mesh) and 46 s (4×4×4 k-mesh, light settings) on 4 vCPUs (Intel Xeon).", "r²SCAN single point, 19 runs (spin-polarised): from 23 s (15 atoms, 4×4×4 k-mesh, light settings) to 7.7 min (60 atoms, 64 k-points, light settings) on 16 vCPUs, summing to 32 min.", "r²SCAN relaxation (15 atoms, 5×5×5 k-mesh, spin-polarised, 6 steps): 2.2 min on 16 vCPUs (Intel Xeon).", "r²SCAN single point with band energies, 2 runs (15 atoms, 400 k-points, spin-polarised): 64 s (bands at 3 k-points) and 1.7 min (bands at 90 k-points) on 16 vCPUs (Intel Xeon).", "r²SCAN single point with density of states (15 atoms, 4×4×4 k-mesh, 8×8×8 k-mesh for the density of states, spin-polarised): 29 s on 16 vCPUs (Intel Xeon).", "r²SCAN+SOC single point with density of states (15 atoms, 4×4×4 k-mesh, 8×8×8 k-mesh for the density of states): 6.2 min on 16 vCPUs (Intel Xeon).", "Together these used 12 vCPU-hours."]}}